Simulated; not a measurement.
{"film": "amorphous GeSe₂", "gas": "H₂S", "bond": "Ge–Se", "reaction": "Ge–Se + H₂S → Ge–SH + H–Se", "method": "Plane-wave PAW DFT in VASP 6.6.1, at Γ, in fixed periodic cells with one molecule and no spin. The learned potential PET-MAD, with D3(BJ), proposed paths from each bond's roomiest sides, chose the bonds that DFT repeats, and chose the optimiser's steps. r²SCAN+rVV10 converged every minimum and saddle on its own forces at 400 eV, and relaxed down both sides of each saddle. Vibrations, and the energies that an outcome or a doubt quotes, are also at those settings. The other energies are single points at those structures, at 600 eV and with harder PAW datasets for most non-metals, in r²SCAN+rVV10, r²SCAN, rev-vdW-DF2 and PBE0-D3(BJ), of which the last three may prefer other structures. The top and the products were also tried as a triplet and with opposed spins, in r²SCAN+rVV10.", "cells": "The film is modelled by 6 periodic cells, with no surface, which were chosen from 10 for a low energy and a wide gap. First a learned NEP potential quenched them from the melt at a median of about 0.5 K/ps under 0.3 GPa, and the learned PET-MAD-S 1.6 annealed those. r²SCAN, in an earlier build of our DFT code, then aged each by keeping whichever of over 100 local disturbances lowered it, and r²SCAN+rVV10 relaxed it to zero stress. This record uses 3 of them, with their atoms relaxed again in VASP.", "atoms_in_a_cell": {"Ge": 34, "Se": 68}, "check_against_measurements": "These reactions missed our check against the literature, which is thin, and covers only H₂O and H₂ at Si–O, Ge–O, Si–Si and Si–N. With zero-point energies, r²SCAN+rVV10's lowest energies of reaction were 0.5 to 1.6 eV under four measured enthalpies, in silica, a sodium silicate and amorphous silicon, with one sign right. That mean error of 1.1 eV, or 530% of their size, misses both our first mark of 35% and the looser 0.3 eV that replaced it. Looking afterwards, we found each measured value between our lowest and typical ones, so these quickly made cells' most strained bonds are probably weaker than those that such measurements see. Only two of three measured orders were right, as H₂ came out harder to free from silicon than from its nitride. Two barriers met their mark of 25% on average, which says little: H₂'s release from silicon was 36% too high, and SiO₂'s typical barrier for H₂O matched a value that a model only extrapolates from the growth of cracks.", "known_errors": "In 14 such reactions of small molecules, all four functionals put the top too low against CCSD(T), by 0.16 to 0.23 eV on average (12 to 18%). So their agreement doesn't bound the error, and a rate may be 10³ to 10⁴ times too high at 25 °C, though tunnelling would raise the true one. Their energies of reaction were 0.03 to 0.05 eV off (4 to 8%). At 26 bonds in films, none of them a sulphide or selenide, our second DFT code agreed in r²SCAN+rVV10 to about 0.01 eV (1 to 2%). So did a 2×2×2 mesh, but for In₂O₃ and silicon's Si–Si, where it was 0.05 to 0.08 eV higher (3 to 13%). The search can miss the molecule's lowest pose near a bond, which leaves a barrier too low. The rest is by the learned potential. In a cell twice as wide, tops moved by 0.05 eV on average (3%) and products by 0.08 eV (13%), mostly down. The choice of random bonds leaves a typical value unsure by about 0.2 eV (11% of a top, and 27% of an energy of reaction), and a lowest value depends on these cells' few most strained bonds. In eight cases of silicon's compounds with no metal, a search with twice the effort moved no lowest or median top or energy of reaction by over 0.07 eV (7% of their mean size).", "definitions": "The molecule H–Y splits across one of the film's bonds M–X, to give M–Y and X–H. Here M is Ge, X is Se, and Y is the molecule's S. Energies over the free gas include the strain of making room in a cell of fixed volume, which a surface would spare, and which can outweigh the bonds' own energies in a dense film or for a large molecule. The molecule reacts alone, inside the film. A second molecule, a surface, a charge or a radical can lower the barrier greatly. Other reactions, as where H goes to an atom that isn't bonded to M, weren't searched, and may be easier or end lower. These products too may lie lower once they have moved further apart. The top is the path's highest saddle, and the barrier counts from the lowest minimum found before it, which is usually the intact molecule near the bond or bound to M. Its way through the film to that minimum isn't included, and may be the slower step. The potential also proposed other forms of the molecule and of the products near the path's two ends, and the ways between those and the path weren't followed. The energy of reaction is that of the products' lowest form found. Where the film relaxed lower once the gas was taken away, energies count from that. Rates are for one bond, by harmonic transition-state theory, with no tunnelling or back reaction. Only the molecule, M, X and X's own H vibrate, none more softly than 60 cm⁻¹. A prefactor goes with the barrier as given, and so holds the zero-point term. The rate at 1 bar is the rate once there times the chance that a molecule is there, in equilibrium with an ideal gas, and free energies have each gas at 1 bar. The film needn't last at these temperatures.", "search": "The cells have 393 such bonds. The potential searched 24 at random, and 24 more whose tops or products were their cell's lowest in a quicker look at the rest. At the random ones it found a saddle at 22, other bonds reacting too or instead at 1 and no path at 1. Those counts aren't DFT's.", "summary_eV": {"the lowest top over the free gas": {"r²SCAN+rVV10": 0.4, "r²SCAN": 0.7, "rev-vdW-DF2": 0.45, "PBE0-D3(BJ)": 0.34, "note": "M and X stay bonded."}, "the barrier at the bond with the lowest top": {"r²SCAN+rVV10": 0.52, "r²SCAN": 0.5, "rev-vdW-DF2": 0.57, "PBE0-D3(BJ)": 0.64, "note": "M and X stay bonded."}, "the lowest energy of reaction": {"r²SCAN+rVV10": -0.19, "r²SCAN": 0.11, "rev-vdW-DF2": -0.13, "PBE0-D3(BJ)": -0.27}, "a typical top over the free gas": {"r²SCAN+rVV10": 1.19, "r²SCAN": 1.53, "rev-vdW-DF2": 1.03, "PBE0-D3(BJ)": 1.14, "note": "It's over 3 bonds. A doubt at one of them: With the gas taken from the path's start, the film relaxes to a form 0.53 eV over its first, so energies over the bare film may be too high by as much, and the barrier off by as much."}, "a typical barrier": {"r²SCAN+rVV10": 0.67, "r²SCAN": 0.68, "rev-vdW-DF2": 0.61, "PBE0-D3(BJ)": 0.79, "note": "It's over 3 bonds. A doubt at one of them: With the gas taken from the path's start, the film relaxes to a form 0.53 eV over its first, so energies over the bare film may be too high by as much, and the barrier off by as much."}, "a typical energy of reaction": {"r²SCAN+rVV10": 0.49, "r²SCAN": 0.82, "rev-vdW-DF2": 0.43, "PBE0-D3(BJ)": 0.36, "note": "It's over 3 bonds. A doubt at one of them: With the gas taken from the path's start, the film relaxes to a form 0.53 eV over its first, so energies over the bare film may be too high by as much, and the barrier off by as much."}}, "methods_agree_on": {"the sign of the lowest energy of reaction": false, "the sign of a typical energy of reaction": true, "the order of the bonds' tops": true, "the order of their energies of reaction": true}, "bonds": [{"cell": 1, "atoms_M_and_X": [29, 87], "chosen_for": "being typical", "outcome": "The path has one saddle. The barrier counts from another minimum of the molecule's, which lies 0.02 eV under the path's start.", "over_the_free_gas_and_the_bare_film_eV": {"before the top": {"r²SCAN+rVV10": 0.43, "r²SCAN": 0.76, "rev-vdW-DF2": 0.35, "PBE0-D3(BJ)": 0.22}, "top": {"r²SCAN+rVV10": 1.0, "r²SCAN": 1.34, "rev-vdW-DF2": 0.91, "PBE0-D3(BJ)": 0.9}, "products": {"r²SCAN+rVV10": 0.58, "r²SCAN": 0.92, "rev-vdW-DF2": 0.51, "PBE0-D3(BJ)": 0.38}}, "barrier_eV": {"r²SCAN+rVV10": 0.57, "r²SCAN": 0.59, "rev-vdW-DF2": 0.56, "PBE0-D3(BJ)": 0.68}, "r²SCAN+rVV10": {"zero-point_energies_to_add_eV": {"before the top": 0.08, "top": 0.01, "products": 0.05}, "top's_imaginary_wavenumber_with_the_rest_of_the_film_held_per_cm": 136, "bare_film": {"M's_neighbours_Å": "Se 2.36, Se 2.37, Se 2.38, Se 2.41", "X's_neighbours_Å": "Ge 2.35, Ge 2.36", "angles_at_X_from_M_degrees": [102], "distances_Å": {"M–X": 2.36}, "Bader_charges": {"M": 0.96, "X": -0.49}, "gap_at_Γ_eV": {"r²SCAN+rVV10": 1.29, "PBE0-D3(BJ)": 2.59}}, "before the top": {"distances_Å": {"M–X": 2.37, "M–Y": 3.28, "Y–H": 1.35, "X–H": 4.02}, "Bader_charges": {"M": 0.97, "X": -0.47, "Y": 0.03, "H": -0.03}, "Y's_neighbours_Å": "H 1.34, H 1.35", "gap_at_Γ_eV": {"r²SCAN+rVV10": 1.25, "PBE0-D3(BJ)": 2.44}}, "top": {"distances_Å": {"M–X": 2.84, "M–Y": 2.36, "Y–H": 1.45, "X–H": 2.01}, "Bader_charges": {"M": 1.05, "X": -0.55, "Y": -0.23, "H": 0.16}, "gap_at_Γ_eV": {"r²SCAN+rVV10": 1.29, "PBE0-D3(BJ)": 2.57}}, "products": {"distances_Å": {"M–X": 3.07, "M–Y": 2.23, "Y–H": 4.58, "X–H": 1.48}, "Bader_charges": {"M": 1.08, "X": -0.16, "Y": -0.36, "H": -0.03}, "Y's_neighbours_Å": "H 1.37, Ge 2.23", "gap_at_Γ_eV": {"r²SCAN+rVV10": 1.34, "PBE0-D3(BJ)": 2.63}}, "atoms_about_M_at_the_top_Å": "Ge(M) 0.00 0.00 0.00; S(Y) -1.87 -0.37 1.39; Se -0.35 0.03 -2.33; Se 1.57 1.57 0.94; Se 1.09 -2.04 0.68; H(H) -2.47 0.58 0.47; H -1.59 0.76 2.19; Se(X) -1.83 2.05 -0.75; Ge -1.67 3.50 1.03", "rates": {"25 °C": {"log10_prefactor_per_s": 13.4, "log10_rate_once_there_per_s": 3.7, "log10_rate_at_1_bar_per_s": -12.6, "its_range_over_the_methods": [-18.4, -10.8], "free_energy_of_reaction_eV": 1.09}, "400 °C": {"log10_prefactor_per_s": 12.6, "log10_rate_once_there_per_s": 8.3, "log10_rate_at_1_bar_per_s": -3.2, "its_range_over_the_methods": [-5.8, -2.4], "free_energy_of_reaction_eV": 1.68}, "900 °C": {"log10_prefactor_per_s": 12.4, "log10_rate_once_there_per_s": 9.9, "log10_rate_at_1_bar_per_s": 0.2, "its_range_over_the_methods": [-1.3, 0.6], "free_energy_of_reaction_eV": 2.42}}}}, {"cell": 2, "atoms_M_and_X": [10, 55], "chosen_for": "being typical", "outcome": "The path has 3 saddles. The products' lowest form is 0.07 eV under the path's own end.", "over_the_free_gas_and_the_bare_film_eV": {"before the top": {"r²SCAN+rVV10": 0.74, "r²SCAN": 1.07, "rev-vdW-DF2": 0.59, "PBE0-D3(BJ)": 0.63}, "top": {"r²SCAN+rVV10": 1.39, "r²SCAN": 1.72, "rev-vdW-DF2": 1.16, "PBE0-D3(BJ)": 1.36}, "products": {"r²SCAN+rVV10": 0.49, "r²SCAN": 0.81, "rev-vdW-DF2": 0.46, "PBE0-D3(BJ)": 0.38}}, "barrier_eV": {"r²SCAN+rVV10": 0.65, "r²SCAN": 0.65, "rev-vdW-DF2": 0.56, "PBE0-D3(BJ)": 0.73}, "r²SCAN+rVV10": {"zero-point_energies_to_add_eV": {"before the top": 0.07, "top": 0.02, "products": 0.05}, "top's_imaginary_wavenumber_with_the_rest_of_the_film_held_per_cm": 419, "each_step's_start,_saddle_and_end_over_the_path's_start,_at_the_search's_settings,_eV": [[0.0, 0.2, 0.2], [0.2, 0.46, 0.4], [0.4, 0.65, -0.18]], "bare_film": {"M's_neighbours_Å": "Se 2.37, Se 2.39, Se 2.40, Se 2.40", "X's_neighbours_Å": "Se 2.34, Ge 2.39", "angles_at_X_from_M_degrees": [102], "distances_Å": {"M–X": 2.39}, "Bader_charges": {"M": 0.96, "X": -0.22}, "gap_at_Γ_eV": {"r²SCAN+rVV10": 1.28, "PBE0-D3(BJ)": 2.39}}, "before the top": {"distances_Å": {"M–X": 2.41, "M–Y": 4.01, "Y–H": 1.35, "X–H": 3.02}, "Bader_charges": {"M": 0.96, "X": -0.24, "Y": -0.06, "H": 0.02}, "Y's_neighbours_Å": "H 1.35, H 1.35", "gap_at_Γ_eV": {"r²SCAN+rVV10": 1.24, "PBE0-D3(BJ)": 2.36}}, "top": {"distances_Å": {"M–X": 3.63, "M–Y": 2.34, "Y–H": 1.4, "X–H": 2.28}, "Bader_charges": {"M": 1.03, "X": -0.29, "Y": -0.16, "H": 0.15}, "gap_at_Γ_eV": {"r²SCAN+rVV10": 1.1, "PBE0-D3(BJ)": 2.25}}, "products": {"distances_Å": {"M–X": 4.49, "M–Y": 2.19, "Y–H": 3.02, "X–H": 1.48}, "Bader_charges": {"M": 1.1, "X": 0.07, "Y": -0.37, "H": -0.04}, "Y's_neighbours_Å": "H 1.36, Ge 2.19", "gap_at_Γ_eV": {"r²SCAN+rVV10": 1.3, "PBE0-D3(BJ)": 2.44}}, "atoms_about_M_at_the_top_Å": "Ge(M) 0.00 0.00 0.00; S(Y) 1.60 -0.89 -1.45; Se -0.23 -1.08 2.08; Se -1.86 -0.33 -1.46; Se 0.80 2.15 0.71; H(H) 2.61 -0.15 -0.81; H 1.94 -2.01 -0.69; Se(X) 3.34 1.02 1.00; Se 4.35 1.29 -1.11", "rates": {"25 °C": {"log10_prefactor_per_s": 13.4, "log10_rate_once_there_per_s": 2.4, "log10_rate_at_1_bar_per_s": -19.2, "its_range_over_the_methods": [-24.7, -15.2], "free_energy_of_reaction_eV": 1.0}, "400 °C": {"log10_prefactor_per_s": 12.9, "log10_rate_once_there_per_s": 8.0, "log10_rate_at_1_bar_per_s": -5.9, "its_range_over_the_methods": [-8.4, -4.1], "free_energy_of_reaction_eV": 1.59}, "900 °C": {"log10_prefactor_per_s": 12.7, "log10_rate_once_there_per_s": 9.9, "log10_rate_at_1_bar_per_s": -1.2, "its_range_over_the_methods": [-2.6, -0.2], "free_energy_of_reaction_eV": 2.31}}}, "doubts": ["Some of these results are doubtful; see the notes after them."], "notes_on_the_results": {"doubts": ["With the gas taken from the path's start, the film relaxes to a form 0.53 eV over its first, so energies over the bare film may be too high by as much, and the barrier off by as much."]}}, {"cell": 2, "atoms_M_and_X": [18, 50], "chosen_for": "a low top", "outcome": "The path has one saddle. The barrier counts from another minimum of the molecule's, which lies 0.09 eV under the path's start. M and X stay bonded in the products.", "over_the_free_gas_and_the_bare_film_eV": {"before the top": {"r²SCAN+rVV10": -0.11, "r²SCAN": 0.2, "rev-vdW-DF2": -0.13, "PBE0-D3(BJ)": -0.3}, "top": {"r²SCAN+rVV10": 0.4, "r²SCAN": 0.7, "rev-vdW-DF2": 0.45, "PBE0-D3(BJ)": 0.34}, "products": {"r²SCAN+rVV10": 0.22, "r²SCAN": 0.52, "rev-vdW-DF2": 0.31, "PBE0-D3(BJ)": 0.13}}, "barrier_eV": {"r²SCAN+rVV10": 0.52, "r²SCAN": 0.5, "rev-vdW-DF2": 0.57, "PBE0-D3(BJ)": 0.64}, "r²SCAN+rVV10": {"zero-point_energies_to_add_eV": {"before the top": 0.07, "top": -0.02, "products": 0.05}, "top's_imaginary_wavenumber_with_the_rest_of_the_film_held_per_cm": 393, "bare_film": {"M's_neighbours_Å": "Se 2.44, Se 2.48", "X's_neighbours_Å": "Ge 2.37, Ge 2.44", "angles_at_X_from_M_degrees": [94], "distances_Å": {"M–X": 2.44}, "Bader_charges": {"M": 0.7, "X": -0.53}, "gap_at_Γ_eV": {"r²SCAN+rVV10": 1.28, "PBE0-D3(BJ)": 2.39}}, "before the top": {"distances_Å": {"M–X": 2.45, "M–Y": 4.07, "Y–H": 1.34, "X–H": 3.05}, "Bader_charges": {"M": 0.71, "X": -0.54, "Y": 0.04, "H": -0.02}, "Y's_neighbours_Å": "H 1.34, H 1.35", "gap_at_Γ_eV": {"r²SCAN+rVV10": 1.28, "PBE0-D3(BJ)": 2.39}}, "top": {"distances_Å": {"M–X": 2.62, "M–Y": 2.42, "Y–H": 1.86, "X–H": 1.61}, "Bader_charges": {"M": 0.75, "X": -0.36, "Y": -0.33, "H": 0.15}, "gap_at_Γ_eV": {"r²SCAN+rVV10": 1.23, "PBE0-D3(BJ)": 2.32}}, "products": {"distances_Å": {"M–X": 2.65, "M–Y": 2.29, "Y–H": 2.91, "X–H": 1.48}, "Bader_charges": {"M": 0.8, "X": -0.16, "Y": -0.36, "H": 0.0}, "Y's_neighbours_Å": "H 1.35, Ge 2.29", "gap_at_Γ_eV": {"r²SCAN+rVV10": 1.25, "PBE0-D3(BJ)": 2.35}}, "atoms_about_M_at_the_top_Å": "Ge(M) 0.00 0.00 0.00; S(Y) -0.04 0.77 2.30; Se -1.14 -2.16 0.20; H(H) -1.41 1.61 1.38; Se(X) -2.04 1.64 -0.11; H 0.75 1.81 1.95; Se 2.64 0.65 -0.97; Ge -0.83 3.62 -0.85", "rates": {"25 °C": {"log10_prefactor_per_s": 14.0, "log10_rate_once_there_per_s": 5.2, "log10_rate_at_1_bar_per_s": -1.6, "its_range_over_the_methods": [-6.7, -0.5], "free_energy_of_reaction_eV": 0.71}, "400 °C": {"log10_prefactor_per_s": 13.1, "log10_rate_once_there_per_s": 9.3, "log10_rate_at_1_bar_per_s": 2.1, "its_range_over_the_methods": [-0.2, 2.6], "free_energy_of_reaction_eV": 1.29}, "900 °C": {"log10_prefactor_per_s": 12.9, "log10_rate_once_there_per_s": 10.7, "log10_rate_at_1_bar_per_s": 3.6, "its_range_over_the_methods": [2.3, 3.9], "free_energy_of_reaction_eV": 1.99}}}}, {"cell": 2, "atoms_M_and_X": [34, 36], "chosen_for": "being typical", "outcome": "The path has one saddle. The barrier counts from another minimum of the molecule's, which lies 0.69 eV under the path's start. The products' lowest form is 0.14 eV under the path's own end.", "over_the_free_gas_and_the_bare_film_eV": {"before the top": {"r²SCAN+rVV10": 0.39, "r²SCAN": 0.71, "rev-vdW-DF2": 0.3, "PBE0-D3(BJ)": 0.2}, "top": {"r²SCAN+rVV10": 1.17, "r²SCAN": 1.53, "rev-vdW-DF2": 1.01, "PBE0-D3(BJ)": 1.17}, "products": {"r²SCAN+rVV10": 0.39, "r²SCAN": 0.73, "rev-vdW-DF2": 0.32, "PBE0-D3(BJ)": 0.32}}, "barrier_eV": {"r²SCAN+rVV10": 0.78, "r²SCAN": 0.81, "rev-vdW-DF2": 0.71, "PBE0-D3(BJ)": 0.97}, "r²SCAN+rVV10": {"zero-point_energies_to_add_eV": {"before the top": 0.07, "top": 0.04, "products": 0.06}, "top's_imaginary_wavenumber_with_the_rest_of_the_film_held_per_cm": 87, "bare_film": {"M's_neighbours_Å": "Se 2.37, Se 2.38, Se 2.38, Se 2.39", "X's_neighbours_Å": "Ge 2.38, Ge 2.39", "angles_at_X_from_M_degrees": [80], "distances_Å": {"M–X": 2.39}, "Bader_charges": {"M": 1.0, "X": -0.51}, "gap_at_Γ_eV": {"r²SCAN+rVV10": 1.28, "PBE0-D3(BJ)": 2.39}}, "before the top": {"distances_Å": {"M–X": 2.4, "M–Y": 3.56, "Y–H": 1.34, "X–H": 4.16}, "Bader_charges": {"M": 0.99, "X": -0.47, "Y": 0.03, "H": 0.0}, "Y's_neighbours_Å": "H 1.34, H 1.35", "gap_at_Γ_eV": {"r²SCAN+rVV10": 1.25, "PBE0-D3(BJ)": 2.38}}, "top": {"distances_Å": {"M–X": 2.99, "M–Y": 2.4, "Y–H": 1.4, "X–H": 2.21}, "Bader_charges": {"M": 1.04, "X": -0.63, "Y": -0.13, "H": 0.14}, "gap_at_Γ_eV": {"r²SCAN+rVV10": 1.23, "PBE0-D3(BJ)": 2.35}}, "products": {"distances_Å": {"M–X": 3.76, "M–Y": 2.23, "Y–H": 4.52, "X–H": 1.48}, "Bader_charges": {"M": 1.08, "X": -0.15, "Y": -0.39, "H": -0.06}, "Y's_neighbours_Å": "H 1.36, Ge 2.23", "gap_at_Γ_eV": {"r²SCAN+rVV10": 1.19, "PBE0-D3(BJ)": 2.31}}, "atoms_about_M_at_the_top_Å": "Ge(M) 0.00 0.00 0.00; Se 0.87 -1.14 1.87; Se 0.42 1.98 -1.21; S(Y) -0.94 -1.43 -1.68; Se -2.17 0.70 0.90; H(H) 0.37 -1.83 -1.96; H -1.23 -2.44 -0.78; Se(X) 2.38 -1.08 -1.45; Ge 2.19 -2.46 0.37", "rates": {"25 °C": {"log10_prefactor_per_s": 13.1, "log10_rate_once_there_per_s": -0.1, "log10_rate_at_1_bar_per_s": -15.7, "its_range_over_the_methods": [-21.7, -13.0], "free_energy_of_reaction_eV": 0.91}, "400 °C": {"log10_prefactor_per_s": 12.7, "log10_rate_once_there_per_s": 6.9, "log10_rate_at_1_bar_per_s": -4.4, "its_range_over_the_methods": [-7.0, -3.2], "free_energy_of_reaction_eV": 1.49}, "900 °C": {"log10_prefactor_per_s": 12.6, "log10_rate_once_there_per_s": 9.2, "log10_rate_at_1_bar_per_s": -0.3, "its_range_over_the_methods": [-1.8, 0.4], "free_energy_of_reaction_eV": 2.22}}}}, {"cell": 3, "atoms_M_and_X": [13, 49], "chosen_for": "a low top", "outcome": "The path has one saddle. The products' lowest form is 0.07 eV under the path's own end.", "over_the_free_gas_and_the_bare_film_eV": {"before the top": {"r²SCAN+rVV10": -0.43, "r²SCAN": -0.14, "rev-vdW-DF2": -0.45, "PBE0-D3(BJ)": -0.51}, "top": {"r²SCAN+rVV10": 0.62, "r²SCAN": 0.92, "rev-vdW-DF2": 0.51, "PBE0-D3(BJ)": 0.61}, "products": {"r²SCAN+rVV10": 0.08, "r²SCAN": 0.38, "rev-vdW-DF2": 0.08, "PBE0-D3(BJ)": -0.05}}, "barrier_eV": {"r²SCAN+rVV10": 1.05, "r²SCAN": 1.07, "rev-vdW-DF2": 0.97, "PBE0-D3(BJ)": 1.12}, "r²SCAN+rVV10": {"zero-point_energies_to_add_eV": {"before the top": 0.05, "top": 0.0, "products": 0.03}, "top's_imaginary_wavenumber_with_the_rest_of_the_film_held_per_cm": 188, "bare_film": {"M's_neighbours_Å": "Se 2.36, Se 2.37, Se 2.40, Se 2.40", "X's_neighbours_Å": "Ge 2.38, Ge 2.40", "angles_at_X_from_M_degrees": [81], "distances_Å": {"M–X": 2.4}, "Bader_charges": {"M": 1.0, "X": -0.53}, "gap_at_Γ_eV": {"r²SCAN+rVV10": 1.04, "PBE0-D3(BJ)": 2.25}}, "before the top": {"distances_Å": {"M–X": 2.4, "M–Y": 3.92, "Y–H": 1.35, "X–H": 4.12}, "Bader_charges": {"M": 0.99, "X": -0.51, "Y": 0.04, "H": 0.0}, "Y's_neighbours_Å": "H 1.34, H 1.35", "gap_at_Γ_eV": {"r²SCAN+rVV10": 1.04, "PBE0-D3(BJ)": 2.25}}, "top": {"distances_Å": {"M–X": 3.01, "M–Y": 2.47, "Y–H": 1.47, "X–H": 1.99}, "Bader_charges": {"M": 1.03, "X": -0.6, "Y": -0.12, "H": 0.19}, "gap_at_Γ_eV": {"r²SCAN+rVV10": 1.04, "PBE0-D3(BJ)": 2.25}}, "products": {"distances_Å": {"M–X": 3.75, "M–Y": 2.22, "Y–H": 4.61, "X–H": 1.5}, "Bader_charges": {"M": 1.08, "X": -0.3, "Y": -0.38, "H": 0.02}, "Y's_neighbours_Å": "H 1.36, Ge 2.22", "gap_at_Γ_eV": {"r²SCAN+rVV10": 1.07, "PBE0-D3(BJ)": 2.29}}, "atoms_about_M_at_the_top_Å": "Ge(M) 0.00 0.00 0.00; Se -1.79 1.31 0.81; Se -0.06 -2.36 -0.16; Se 1.56 0.48 1.79; S(Y) 1.55 1.08 -1.60; H(H) 0.51 0.68 -2.56; H 0.92 2.27 -1.41; Se(X) -1.33 -0.06 -2.70; Ge -0.53 -2.21 -2.49", "rates": {"25 °C": {"log10_prefactor_per_s": 12.9, "log10_rate_once_there_per_s": -5.0, "log10_rate_at_1_bar_per_s": -5.6, "its_range_over_the_methods": [-10.7, -4.0], "free_energy_of_reaction_eV": 0.56}, "400 °C": {"log10_prefactor_per_s": 12.3, "log10_rate_once_there_per_s": 4.4, "log10_rate_at_1_bar_per_s": 0.4, "its_range_over_the_methods": [-1.9, 1.2], "free_energy_of_reaction_eV": 1.13}, "900 °C": {"log10_prefactor_per_s": 12.1, "log10_rate_once_there_per_s": 7.6, "log10_rate_at_1_bar_per_s": 2.6, "its_range_over_the_methods": [1.3, 3.1], "free_energy_of_reaction_eV": 1.84}}}}, {"cell": 3, "atoms_M_and_X": [23, 94], "chosen_for": "low products", "outcome": "The path has one saddle.", "over_the_free_gas_and_the_bare_film_eV": {"before the top": {"r²SCAN+rVV10": -0.42, "r²SCAN": -0.12, "rev-vdW-DF2": -0.42, "PBE0-D3(BJ)": -0.5}, "top": {"r²SCAN+rVV10": 0.84, "r²SCAN": 1.14, "rev-vdW-DF2": 0.78, "PBE0-D3(BJ)": 0.85}, "products": {"r²SCAN+rVV10": -0.19, "r²SCAN": 0.11, "rev-vdW-DF2": -0.13, "PBE0-D3(BJ)": -0.27}}, "barrier_eV": {"r²SCAN+rVV10": 1.26, "r²SCAN": 1.26, "rev-vdW-DF2": 1.2, "PBE0-D3(BJ)": 1.35}, "r²SCAN+rVV10": {"zero-point_energies_to_add_eV": {"before the top": 0.05, "top": 0.02, "products": 0.03}, "top's_imaginary_wavenumber_with_the_rest_of_the_film_held_per_cm": 156, "bare_film": {"M's_neighbours_Å": "Se 2.37, Se 2.38, Se 2.40, Se 2.40", "X's_neighbours_Å": "Ge 2.38, Ge 2.38", "angles_at_X_from_M_degrees": [81], "distances_Å": {"M–X": 2.38}, "Bader_charges": {"M": 0.98, "X": -0.49}, "gap_at_Γ_eV": {"r²SCAN+rVV10": 1.04, "PBE0-D3(BJ)": 2.25}}, "before the top": {"distances_Å": {"M–X": 2.38, "M–Y": 3.79, "Y–H": 1.35, "X–H": 3.02}, "Bader_charges": {"M": 0.99, "X": -0.47, "Y": 0.04, "H": -0.02}, "Y's_neighbours_Å": "H 1.34, H 1.35", "gap_at_Γ_eV": {"r²SCAN+rVV10": 1.02, "PBE0-D3(BJ)": 2.24}}, "top": {"distances_Å": {"M–X": 3.07, "M–Y": 2.49, "Y–H": 1.4, "X–H": 2.2}, "Bader_charges": {"M": 1.02, "X": -0.63, "Y": -0.13, "H": 0.15}, "gap_at_Γ_eV": {"r²SCAN+rVV10": 1.02, "PBE0-D3(BJ)": 2.23}}, "products": {"distances_Å": {"M–X": 4.25, "M–Y": 2.24, "Y–H": 2.46, "X–H": 1.48}, "Bader_charges": {"M": 1.07, "X": -0.21, "Y": -0.35, "H": -0.01}, "Y's_neighbours_Å": "H 1.35, Ge 2.24", "gap_at_Γ_eV": {"r²SCAN+rVV10": 1.01, "PBE0-D3(BJ)": 2.22}}, "atoms_about_M_at_the_top_Å": "Ge(M) 0.00 0.00 0.00; Se 0.78 0.81 -2.06; Se -2.19 0.65 0.65; Se -0.14 -2.43 -0.35; S(Y) 1.19 -0.39 2.15; H(H) 1.72 0.88 1.92; H 2.31 -1.06 1.68; Se(X) 0.89 2.74 1.07; Ge 1.37 2.94 -1.15", "rates": {"25 °C": {"log10_prefactor_per_s": 12.1, "log10_rate_once_there_per_s": -9.1, "log10_rate_at_1_bar_per_s": -9.8, "its_range_over_the_methods": [-14.7, -8.9], "free_energy_of_reaction_eV": 0.29}, "400 °C": {"log10_prefactor_per_s": 11.6, "log10_rate_once_there_per_s": 2.2, "log10_rate_at_1_bar_per_s": -1.6, "its_range_over_the_methods": [-3.9, -1.2], "free_energy_of_reaction_eV": 0.84}, "900 °C": {"log10_prefactor_per_s": 11.4, "log10_rate_once_there_per_s": 6.0, "log10_rate_at_1_bar_per_s": 1.3, "its_range_over_the_methods": [0.1, 1.6], "free_energy_of_reaction_eV": 1.52}}}}], "run_times": ["r²SCAN+rVV10 relaxation of the film alone, in VASP, 3 runs (102 atoms): 829 to 2,407 s each on 16 vCPUs (Intel Xeon).", "a search for the reaction's paths with the learned potential PET-MAD and D3(BJ), 3 runs (105 atoms): 3,339 to 5,132 s each on 8 vCPUs (AMD EPYC).", "r²SCAN+rVV10 search for the saddle and its two sides, in VASP, with the learned potential PET-MAD choosing the steps, 6 runs (105 atoms): 4,260 to 16,839 s each on 16 vCPUs (AMD EPYC, Intel Xeon).", "r²SCAN+rVV10 relaxation of the products, in VASP, with the learned potential PET-MAD choosing the steps, 6 runs (105 atoms): 739 to 1,879 s each on 16 vCPUs (AMD EPYC, Intel Xeon).", "single points in r²SCAN+rVV10, then rev-vdW-DF2, then r²SCAN, then PBE0-D3(BJ), in VASP, 22 runs (3 to 105 atoms): 213 to 10,019 s each on 16 vCPUs (AMD EPYC, Intel Xeon).", "r²SCAN+rVV10 vibrations of the reacting atoms, by finite differences, in VASP, 24 runs (102 to 105 atoms): 1,862 to 10,280 s each on 16 vCPUs (AMD EPYC, Intel Xeon).", "r²SCAN+rVV10 single points with no spin, opposed spins and as a triplet, in VASP, 12 runs (105 atoms): 1,648 to 5,339 s each on 16 vCPUs (AMD EPYC, Intel Xeon).", "r²SCAN+rVV10 relaxation of the film once the gas is taken out, in VASP, with the learned potential PET-MAD choosing the steps, 6 runs (102 atoms): 857 to 2,244 s each on 16 vCPUs (AMD EPYC).", "r²SCAN+rVV10 relaxation and vibrations of the free gas, in VASP (3 atoms): 383 s on 16 vCPUs (AMD EPYC)."]}